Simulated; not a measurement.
{"formula": "Mo3Al", "space_group": "Pm-3n", "property": "surface energy and work function", "of": {"face": "(1 1 1)", "terminations": ["3 Mo, with Al at 0.71 Å beneath it as cut", "Al, with 3 Mo at 0.71 Å beneath it as cut"]}, "method": {"name": "r²SCAN on a slab", "program": "dft", "known_error": "In our r²SCAN tests, work functions were 0.2 eV too low on average and up to 0.7 (37 faces of 16 crystals), and five elements' mean surface energies within 21% of measurement; compounds' are untested."}, "notes": ["The surface stress is rough: in our test on one face of a metal, it went from 0.8 to 1.9 N/m with the mesh and the thickness.", "The cut breaks 35.4 Mo–Mo (2.47 to 3.03 Å) and 28.3 Mo–Al (2.76 Å) bonds per nm², for the two new faces together.", "The slab's two sides differ, so its energy and stress are their means, and any pair of numbers is in the order of the terminations.", "The slab is bare and stoichiometric. A learned potential (PET-OMat) chose its cut and starting positions, from which r²SCAN relaxed it, with its middle held. A reconstruction may have been missed, and no other thickness was tried."], "structure": {"cell": {"a": 4.946}, "sites": [["Mo", "6c", 0.25, 0, 0.5], ["Al", "2a", 0, 0, 0]], "relaxed_in": "r²SCAN", "starting_structure": "a calculated one from the Materials Project", "slab": {"atoms": 32, "thickness_A": 11.4, "surface_cell": {"a": 6.99, "b": 6.99, "gamma": 60.0}}}, "values": {"mean_surface_energy_J_per_m2": 3.32, "work_function_eV": [3.99, 4.21], "mean_tensile_surface_stress_averaged_over_directions_N_per_m": 2.3, "outer_atoms_move_out_from_slab_middle_A": [{"Mo": -0.18}, {"Al": -0.09}]}, "ground_state": {"method": "r²SCAN", "program": "dft", "energy_above_hull_meV_per_atom": 0, "magnetic_order": "none"}, "notes_on_the_results": {"notes": ["Another cut of this face gives 3.31 J/m²."]}, "run_times": {"this_property": ["The learned potential PET-OMat, screening and relaxations of candidate slabs, 3 runs (at most 112 atoms): from 39 s (1 face) to 2.2 min (8 faces) on 16 vCPUs, summing to 3.6 min.", "r²SCAN relaxation in a fixed cell, 6 runs (cell with vacuum): from 2.6 min (32 atoms, 36 k-points, 5 steps) to 21 min (64 atoms, 18 k-points, 7 steps) on 16 vCPUs, summing to 43 min.", "r²SCAN single point, 8 runs: from 18 s (16 atoms, 896 k-points) to 4.0 min (64 atoms, 40 k-points, cell with vacuum) on 16 vCPUs, summing to 11 min.", "r²SCAN single point, 3 runs (8 atoms): from 16 s (1,694 k-points) to 62 s (1,672 k-points) on 4 vCPUs, summing to 2.3 min.", "Together these used 16 vCPU-hours.", "These runs were for 6 cuts of its faces together."]}}